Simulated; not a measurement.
{"formula": "BiMnSbO6", "space_group": "P-31c", "property": "magnetocrystalline anisotropy and orbital moments", "method": {"name": "r²SCAN with spin–orbit coupling, in the projected form, by second variation", "program": "dft", "known_error": "On insulators with first-row d³ or high-spin d⁵ ions in our tests, it missed the measured anisotropy by up to 0.35 meV per magnetic atom. On eight of those in the DFT code, second variation missed by up to 0.13 meV, which was half of that crystal's measured value, and gave the wrong sign for one with a tiny anisotropy. r²SCAN has no unique form for spins that can tilt. On 60 random magnets with small cells, in the DFT code but with older PAW data and coarser k-meshes, the spin–orbit part in its multicollinear form, which we trust less, differed from the projected form's by a median of 21%, and had the other sign for 6. In the projected form, second variation came within 10% of self-consistent runs for 56 of the 58 of those that had both."}, "notes": ["These values belong to the calculated collinear order, which may well not be the real one, and another order would have others.", "Spin–orbit coupling is added to the collinear state by second variation. In r²SCAN the spin moments within atomic spheres are Mn ±2.51 μB. This calculation leaves out the U, so its moments and gap differ from the ground state's. Without spin–orbit coupling, and on a rough k-mesh, the gap is about 1.8 eV.", "With so heavy an element, second variation can be a third off a self-consistent result.", "The anisotropy is for 0 K, and includes the dipolar energy. We haven't tested the orbital moments against measurements.", "The remaining notes are on the crystal's structure and ground state.", "In our tests on oxides, the gap in r²SCAN with a U missed measured ones by 0.5 eV on average, and was about as often too wide as too narrow.", "With spin–orbit coupling a gap in r²SCAN+U is usually too narrow, so it needn't be nearer the real one than the gap without.", "r²SCAN+U can choose the wrong magnetic order, or give one to a crystal that really has none."], "caution": "The crystal's structure or ground state is in some doubt; see the notes after the results.", "structure": {"cell": {"a": 5.138, "c": 9.971}, "sites": [["Bi", "2b", 0, 0, 0], ["Mn", "2c", "1/3", "2/3", 0.25], ["Sb", "2d", "2/3", "1/3", 0.25], ["O", "12i", 0.0112, 0.3765, 0.1426]], "relaxed_in": "r²SCAN+U (U = 1.7 eV on Mn)", "starting_structure": "a guess, made by putting other elements into another crystal's structure, and relaxing or resizing it with learned potentials"}, "values": {"anisotropy_constant_MJ_per_m3": 0.038, "anisotropy_energy_meV_per_magnetic_atom": 0.027, "easy_axis": "[0.46 0 1]", "hard_axis": "[120]", "direction_is_clear_of_the_known_error": false, "orbital_moments_μB": {"spins along [0.46 0 1]": {"Mn": -0.018}, "spins along [1 0 −0.12]": {"Mn": -0.018}}}, "ground_state": {"method": "r²SCAN+U", "program": "dft", "energy_above_hull_meV_per_atom": 0, "magnetic_order": "antiferromagnetic"}, "notes_on_the_results": {"notes": ["In the calculated order, spins are opposed in 2/3 of the Mn–Mn pairs at 5.14 Å and in 2/3 at 5.80 Å. The real crystal's pattern can be another.", "The easiest direction comes out as [0.46 0 1]. Spins along [1 0 −0.12] cost 0.0272 meV per magnetic atom more, and along [120], the hardest, 0.0449. The barrier between the first two is K = 0.0383 MJ/m³, to within about 0.0001 from the k-points and their smearing. K is less than semilocal functionals usually miss by in an insulator, so which direction is easier isn't settled. The order has less symmetry than the crystal, and this is for the domain whose spins are reversed by the shortest step along [110] and kept by that along a.", "In meV per magnetic atom, the energy along [1 0 −0.12] less that along [0.46 0 1] is made of +0.0323 from spin–orbit coupling in second variation and −0.0050 from the dipolar fields between the atoms (without a sample's shape). Half the change in each element's spin–orbit energy is Bi −0.0122, Mn +0.0323, Sb +0.0066, O +0.0042. That splits what two elements cause together equally between them, and would add up to the first part if second order were exact.", "Orbital moments are means over a site's atoms, projected on orthogonalised (Löwdin) atomic orbitals, in second variation, and positive where parallel to the atom's spin.", "The dipolar part is summed over the spin density of the run without spin–orbit coupling. It leaves out each atom's field on itself, taking an atom to be all the points that lie nearest to it. With touching spheres as the atoms, it would be −0.0032 meV per magnetic atom, in place of −0.0050.", "In its projected form, r²SCAN sees the spin density only along the direction that is being tested, so a tilt of the spins away from that direction has no exchange field.", "The finest k-mesh has 192 points, with a smearing of 0.05 eV. The directions are compared by their free energies at that smearing. The PAW data and the cutoff, of 594 eV, are the defaults of the DFT code.", "The remaining notes are on the crystal's structure and ground state.", "The ground state's band edges weren't searched for again with spin–orbit coupling, so its gap with that may be too wide."]}, "run_times": {"this_property": ["r²SCAN single point (36 atoms, 24 k-points, spin-polarised): 36 s on 8 vCPUs (Intel Xeon).", "NumPy and SciPy, dipolar sum over the spin density: 32 s on 8 vCPUs (Intel Xeon).", "r²SCAN single point with force-theorem magnetic anisotropy, continued from the converged state, 2 runs (36 atoms, 24 k-points, spin-polarised): 3.1 min and 8.5 min (192-point k-mesh for the non-self-consistent bands) on 8 vCPUs (Intel Xeon).", "Together these used 1.7 vCPU-hours."]}}